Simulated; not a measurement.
{"formula": "C17H14CuN5S", "space_group": "P-1", "property": "band gap under pressure", "method": {"name": "r²SCAN+rVV10, from cells of slightly less and more volume with the shape and atoms relaxed, at 0 K", "program": "dft", "known_error": "In our tests of r²SCAN on nine mostly stiff crystals without moments, the gap's dE/d ln V was on average 1.0 eV from the measured one and its dE/dP 7 meV per GPa, though a soft crystal's error per GPa can be many times that."}, "notes": ["The remaining notes are on the crystal's structure and ground state.", "r²SCAN+rVV10 puts Cu's and Ag's filled d levels too high, so such a compound's gap is typically 0.6 to 1.1 eV too narrow, and can close."], "caution": "Some of these results are doubtful; see the notes after them.", "values": {"gap_slope_with_pressure_meV_per_GPa": null, "gap_slope_with_log_volume_eV": null, "least_direct_gap_slope_with_log_volume_eV": null, "hydrostatic_bulk_modulus_GPa": null}, "structure": {"cell": {"a": 7.349, "b": 9.634, "c": 12.337, "alpha": 85.67, "beta": 73.87, "gamma": 69.6}, "sites": [["Cu", "2i", 0.1626, 0.0887, 0.1516], ["C", "2i", 0.0134, 0.5219, 0.7662], ["C", "2i", 0.0517, 0.2352, 0.484], ["C", "2i", 0.0775, 0.8926, 0.3495], ["C", "2i", 0.0783, 0.1163, 0.5563], ["C", "2i", 0.0797, 0.3699, 0.748], ["C", "2i", 0.0829, 0.5741, 0.843], ["C", "2i", 0.1369, 0.6542, 0.4907], ["C", "2i", 0.1415, 0.7042, 0.9546], ["C", "2i", 0.1815, 0.9152, 0.6522], ["C", "2i", 0.2097, 0.2713, 0.8057], ["C", "2i", 0.2158, 0.474, 0.8994], ["C", "2i", 0.2658, 0.782, 0.3256], ["C", "2i", 0.2801, 0.3214, 0.8832], ["C", "2i", 0.2933, 0.6627, 0.3971], ["C", "2i", 0.3927, 0.5126, 0.0372], ["C", "2i", 0.4024, 0.9285, 0.9266], ["C", "2i", 0.4434, 0.9543, 0.4845], ["N", "2i", 0.0078, 0.0199, 0.2914], ["N", "2i", 0.0392, 0.7172, 0.8798], ["N", "2i", 0.242, 0.9911, 0.5596], ["N", "2i", 0.25, 0.5614, 0.97], ["N", "2i", 0.2866, 0.9734, 0.0142], ["H", "2i", 0.0265, 0.3267, 0.6892], ["H", "2i", 0.0928, 0.4023, 0.2752], ["H", "2i", 0.1717, 0.2419, 0.4115], ["H", "2i", 0.1403, 0.7953, 1.0011], ["H", "2i", 0.1634, 0.5593, 0.5448], ["H", "2i", 0.2547, 0.153, 0.7911], ["H", "2i", 0.282, 0.8129, 0.6753], ["H", "2i", 0.3505, 0.5975, 0.1023], ["H", "2i", 0.3765, 0.2442, 0.9297], ["H", "2i", 0.3849, 0.7901, 0.2533], ["H", "2i", 0.3824, 0.4106, 0.0795], ["H", "2i", 0.4385, 0.5741, 0.38], ["H", "2i", 0.4335, 0.9749, 0.3976], ["H", "2i", 0.4774, 0.1639, 0.5094], ["S", "2i", 0.4302, 0.1345, 0.1939]], "relaxed_in": "r²SCAN+rVV10", "starting_structure": "a measured one from the Crystallography Open Database"}, "ground_state": {"method": "r²SCAN+rVV10", "program": "dft", "energy_above_hull_meV_per_atom": 193, "band_gap_eV": 1.65, "magnetic_order": "none"}, "notes_on_the_results": {"notes": ["Under pressure the structure rearranges, with atoms moving by up to 0.13 Å, so the numbers that follow may be far off, and don't count as results. With 2% less and more volume (steps of 0.02 in ln V), and the shape and atoms relaxed, the pressure changes by +0.27 and −0.25 GPa, which is a bulk modulus of 12.8 GPa. Each 1% of volume changes a by 0.18%, b by 0.28% and c by 0.31%, and the angles too. The r²SCAN+rVV10 gap changes by +38 meV when squeezed and by −29 meV when stretched. Those make no single slope. The squeezed side alone gives a dE/d ln V of −1.89 eV and the stretched side −1.44, and neither counts as a result. The least direct gap changes by +38 meV when squeezed and by −29 meV when stretched. Those make no single slope. The squeezed side alone gives a dE/d ln V of −1.89 eV and the stretched side −1.44, and neither counts as a result."]}, "run_times": {"this_property": ["r²SCAN+rVV10 relaxation in a fixed cell, 11 runs (76 atoms, 60 k-points): from 43 s (1 step) to 3.1 min (9 steps) on 16 vCPUs (Intel Xeon), summing to 24 min.", "r²SCAN+rVV10 single point with band energies, 3 runs (76 atoms): from 27 s (12 k-points, bands at 28 k-points) to 67 s (12 k-points, bands at 36 k-points) on 16 vCPUs (Intel Xeon), summing to 2.1 min.", "Together these used 7.1 vCPU-hours."]}}